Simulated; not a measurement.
{"formula": "Rb3K2IrO6", "space_group": "C2/m", "property": "plasma frequency and Fermi velocity", "method": {"name": "r²SCAN", "program": "The DFT code and BoltzTraP2 26.3.1", "known_error": "In our tests on 28 metals, its plasma frequencies missed the measured ones by 13% in the median and were mostly too high, most of all in the magnets Fe and FeSn, at 1.7 and 2.6 times the measured."}, "notes": ["BoltzTraP2 interpolated the bands from 1957 irreducible k-points. The sums over the Fermi surface are at 300 K, without spin–orbit coupling. The plasma frequency is Drude's, unscreened. All electrons are taken to have one mean free path λ, which isn't calculated. Correlations that make electrons heavier are left out.", "These are the figures of the magnetic order that is given, and can change much with that order.", "The remaining notes are on the crystal's structure and ground state.", "Without a U, r²SCAN can turn an insulating oxide or halide with moments into a metal.", "The magnetic orders were compared without spin–orbit coupling, which is strong on Ir, and can change which is lowest.", "r²SCAN can give a metal moments that are too large, or that the real one lacks, and can choose the wrong order."], "caution": "The crystal's structure or ground state is in some doubt; see the notes after the results.", "structure": {"cell": {"a": 6.421, "b": 10.982, "c": 6.429, "beta": 109.86}, "sites": [["Rb", "2a", 0, 0, 0], ["Rb", "4g", 0, 0.3278, 0], ["K", "4h", 0, 0.166, 0.5], ["Ir", "2d", 0, 0.5, 0.5], ["O", "4i", 0.3178, 0, 0.6859], ["O", "8j", 0.1853, 0.3764, 0.6827]], "relaxed_in": "r²SCAN", "starting_structure": "a calculated one from the Alexandria database"}, "values": {"plasma_frequency_eV": 0.83, "rms_fermi_velocity_1e5_m_per_s": 0.86, "resistivity_times_mean_free_path_1e-16_ohm_m2": 66.7, "lowest_plasma_frequency_eV": 0.35, "highest_plasma_frequency_eV": 1.19, "resistivity_times_mean_free_path_along_best_axis_1e-16_ohm_m2": 36.3, "resistivity_times_mean_free_path_along_worst_axis_1e-16_ohm_m2": 325, "spin_polarisation_of_current_percent": 100}, "ground_state": {"method": "r²SCAN", "program": "dft", "energy_above_hull_meV_per_atom": 0, "magnetic_order": "ferromagnetic"}, "notes_on_the_results": {"notes": ["The plasma frequency is 1.19 eV at 12° from [101], 0.73 at 12° from [10−1] and 0.35 along b, with a root mean square of 0.83.", "The resistivity times λ is 36.3 × 10⁻¹⁶ Ω m² at 17° from the normal to the ab plane, 69.7 at 17° from a and 325 along b, with a harmonic mean of 66.7.", "The mean plasma frequency is 0.83 eV for the majority spin and 0.00 eV for the minority spin, which add in squares. In these sums the two spins have 0.63 and 0.00 states per eV and atom. With one relaxation time, the current's spin polarisation is 100%, in favour of the majority spin.", "The remaining notes are on the crystal's structure and ground state.", "Spin–orbit coupling takes the ground state's density of states at the Fermi level from 0.59 to 0.39 per eV per atom. So large a change may come from a sharp peak, and is then unreliable."]}, "run_times": {"this_property": ["r²SCAN single point with band energies, 8 runs (12 atoms, 8×8×8 k-mesh, spin-polarised): from 30 s (bands at 109 k-points) to 53 s (bands at 979 k-points) on 16 vCPUs (AMD EPYC), summing to 5.3 min.", "BoltzTraP2, band interpolation and Boltzmann transport, 4 runs (12 atoms, 4 bands): from 2 s (109 irreducible k-points) to 15 s (1,957 irreducible k-points) on 4 vCPUs (Intel Xeon), summing to 23 s.", "Together these used 87 vCPU-minutes."]}}